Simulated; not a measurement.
{"material": "amorphous SiO₂/largely crystalline HfO₂ with an oxide layer of Nb, at 10.9×10¹⁴ cations/cm²", "family": "thinner and thicker dipole layers between amorphous silica and largely crystalline hafnia", "design": {"dopant": "Nb", "codopant": null, "share": 50, "cations": 12}, "added_cations_1e14_per_cm2": {"Nb": 10.88}, "method": "Learned potentials made this structure. NEP89 quenched the two films, and PET-MAD relaxed them, and then, with every mass set to 25 u, melted the middle of the stack at 5000 K, held it at 3200 K for 4.5 ps, cooled it to 1400 K in 9 ps and then to 100 K, and relaxed it. r²SCAN at 500 eV (PAW, Γ point, dipole correction) then relaxed it for up to 12 steps, towards 0.12 eV/Å. Atoms tagged 0 stayed where the potentials put them, and those tagged 2 moved as one body. The undoped stacks' and crystalline oxides' values were calculated beforehand in the DFT code, with the same PAW files. A threshold shift is the vacuum step of a blank, which is the same stack with a layer of HfO₂, less this stack's. The blank's layer has as many cations as this one. What HSE06 adds to the blank is taken from a blank with eight. No cell was tested for whether bonds still join the silica to the hafnia.", "check_against_measurements": "At this dose the method failed its check. With La, Al and Y, mean shifts from the blank were 0.37 V off, where predicting no shift gives 0.29, though the three came out in the measured order. From the stack with no layer, which wasn't the check's zero, they were 0.20 V off. The measured values were interpolated or scaled from other doses, and the other elements and quantities are unchecked at this one. No measured shift was compared for Nb.", "limits": "There is no silicon channel, gate metal or fixed charge, and the layer was put at the interface by hand. The potentials have no explicit long-range electrostatics. PET-MAD's energies favour large dipoles more than r²SCAN's do, so it probably exaggerates differences between layers. The slab's free faces can set its gap. The melt's height is fixed by an assumed volume for each oxide, which the added thickness mostly repeats.", "note": "This is one small glass. Its step scatters from glass to glass by 0.6 to 1.2 V, depending on the layer, so only the mean of many is a prediction. A state's shares are as the DFT code divides it among the atoms, and another division would give other shares.", "zero_of_the_shifts": "The blank only adds HfO₂ to HfO₂, which should shift nothing, yet its vacuum step lies 0.41 ± 0.05 V from that of the stack with no layer, for an unknown cause. So the zero of these shifts is unsure by about that much, and those from the blank were mostly more negative than the measured ones.", "threshold_shift_of_all_cells_V": {"mean": -0.447, "standard_error": 0.063, "cells": 127, "mean_from_the_stack_with_no_layer": -0.03}, "r2SCAN": {"vacuum_step_hafnia_less_silica_eV": -2.179, "slab_gap_eV": 3.31, "highest_filled_state_shares": {"O": 0.95, "Si": 0.03, "Hf": 0.0, "Nb": 0.02}, "lowest_empty_state_shares": {"O": 0.31, "Si": 0.0, "Hf": 0.02, "Nb": 0.66}, "threshold_shift_V": 0.492, "largest_force_left_eV_per_angstrom": 0.528, "dopants": {"Nb": {"effective_coordination_number": 4.74, "oxygen_bond_angstrom": 1.924, "share_of_its_oxygens_on_Si": 0.28, "share_of_its_oxygens_on_Hf": 0.33}}, "Si_O_Si_bridges": 42, "oxygens_on_one_Si": 12, "O_O_bonds": 0}, "structure_from_the_learned_potentials": {"cell_angstrom": [10.5, 10.5, 32.0], "elements": "O O O O O Si O Si O O O O Si O Si O Si O Si O O O O Si O Si Si Si O Si O O O Si O Si Si O Si Si O O Si O O Si O Si O O O O O O O Si Si O O O O Si O O O O O O Si O O Si O Hf O O O O Hf Hf O O Hf O O Hf O O Hf O Hf O O O O O Hf O Hf O O O O O O O Hf O O O Hf Hf Hf O O Hf O Hf Hf O O O Hf Hf Hf O O O O O O Hf Hf Hf O O Hf O O O O O O Hf O O O O O O Nb Nb O O O O O O O O Nb O O O Nb Nb Nb O O O Nb Nb O O O O O Nb O Nb Nb Nb O O O O", "tags": "000101110101011001100000000101101110000000101101110011000101111110111101122221211211221121212222121122221221211221121212221111222112111211111212111111111111111111111111111111111111111111", "positions_angstrom": [[1.98, 3.914, 8.144], [7.871, 2.614, 8.262], [5.545, 5.747, 6.766], [7.11, 9.74, 9.824], [4.013, 0.08, 6.186], [1.968, 2.386, 11.456], [3.952, 5.383, 10.907], [0.625, 4.895, 11.715], [9.98, 6.447, 5.384], [9.824, 5.661, 12.23], [4.756, 4.007, 8.534], [4.903, 2.487, 14.032], [0.583, 4.335, 8.874], [5.178, 8.08, 10.568], [3.984, 8.635, 11.489], [0.914, 9.46, 9.124], [7.845, 2.907, 6.647], [0.62, 3.271, 11.7], [2.08, 10.462, 9.719], [8.814, 4.104, 6.126], [8.344, 1.584, 5.812], [6.611, 7.559, 8.443], [1.002, 4.284, 5.73], [5.262, 9.753, 6.802], [1.362, 9.98, 6.61], [8.335, 0.04, 6.334], [10.143, 5.045, 6.225], [7.22, 0.602, 15.756], [5.351, 8.254, 6.179], [7.138, 4.102, 11.545], [7.651, 10.042, 12.653], [2.798, 0.661, 8.438], [7.126, 0.774, 17.359], [6.411, 3.044, 14.214], [2.567, 2.201, 12.924], [9.176, 7.733, 6.023], [5.084, 4.227, 6.964], [10.095, 8.07, 7.32], [2.203, 3.553, 6.556], [0.196, 9.522, 7.675], [6.27, 3.27, 6.396], [4.989, 9.603, 8.389], [3.395, 1.962, 14.262], [9.394, 0.018, 7.589], [8.88, 1.135, 10.375], [4.373, 4.008, 10.134], [2.123, 1.965, 6.251], [3.348, 5.907, 12.335], [5.861, 10.327, 15.314], [5.766, 3.624, 10.849], [6.756, 10.362, 6.673], [8.835, 9.25, 5.405], [3.051, 7.474, 12.068], [3.124, 9.657, 10.621], [10.26, 2.956, 9.046], [2.582, 0.539, 6.838], [6.294, 7.138, 6.896], [8.628, 7.86, 11.015], [7.734, 7.048, 6.215], [8.506, 10.256, 15.268], [8.352, 3.742, 10.557], [8.558, 6.679, 12.119], [7.25, 3.168, 12.852], [1.895, 5.274, 12.627], [1.449, 1.06, 10.707], [10.331, 5.324, 7.827], [3.163, 2.983, 10.509], [0.868, 5.258, 10.154], [8.806, 2.534, 9.584], [2.698, 2.597, 15.59], [3.7, 4.014, 6.148], [5.977, 8.735, 9.34], [6.943, 1.993, 21.258], [1.806, 7.294, 25.088], [5.304, 0.611, 26.616], [0.056, 0.924, 24.789], [5.302, 3.418, 26.554], [1.782, 2.315, 22.916], [8.807, 2.044, 25.083], [9.853, 3.147, 19.076], [7.51, 9.94, 20.54], [1.804, 0.611, 26.611], [3.53, 3.684, 22.487], [8.83, 7.505, 22.917], [5.307, 8.671, 26.562], [5.307, 7.295, 25.092], [5.5, 3.839, 18.306], [3.885, 5.598, 16.717], [3.557, 9.96, 26.187], [1.82, 7.538, 22.921], [0.057, 9.962, 26.185], [0.084, 7.376, 21.023], [3.555, 0.926, 24.796], [8.806, 5.859, 26.613], [5.301, 5.858, 26.615], [7.06, 8.703, 24.61], [1.779, 0.932, 21.239], [0.055, 6.178, 24.793], [8.907, 0.939, 21.244], [5.283, 7.6, 22.949], [1.804, 5.858, 26.609], [3.555, 6.178, 24.793], [1.802, 3.418, 26.548], [7.055, 6.179, 24.8], [3.519, 7.409, 21.05], [3.549, 3.448, 24.598], [0.053, 4.707, 26.178], [3.531, 10.143, 20.852], [0.055, 8.698, 24.607], [7.073, 4.864, 20.701], [0.038, 3.664, 22.459], [3.552, 4.708, 26.179], [5.304, 2.044, 25.086], [8.776, 10.003, 22.759], [2.959, 3.31, 18.316], [7.057, 9.961, 26.191], [5.242, 2.351, 22.983], [1.804, 2.043, 25.08], [7.138, 8.836, 22.48], [1.809, 8.669, 26.557], [8.804, 3.42, 26.552], [0.05, 3.449, 24.595], [1.809, 6.233, 21.025], [5.294, 6.26, 21.24], [0.083, 8.853, 22.493], [8.88, 2.29, 22.878], [7.054, 3.452, 24.6], [7.056, 0.929, 24.802], [8.807, 8.67, 26.565], [8.774, 4.8, 22.684], [5.429, 10.106, 22.478], [7.054, 4.709, 26.184], [7.049, 3.648, 22.47], [3.517, 8.816, 22.503], [5.199, 6.178, 19.199], [8.81, 0.612, 26.613], [8.803, 6.219, 21.192], [7.036, 7.381, 21.102], [3.635, 4.852, 20.764], [1.751, 4.839, 22.512], [0.169, 2.293, 20.933], [3.564, 8.702, 24.606], [10.132, 9.725, 12.3], [8.807, 7.297, 25.093], [0.085, 10.258, 21.008], [6.339, 4.514, 14.855], [0.028, 9.034, 18.344], [5.505, 7.691, 15.008], [10.32, 4.753, 20.609], [3.781, 0.622, 17.294], [6.841, 10.027, 18.726], [5.211, 5.925, 15.392], [2.949, 8.495, 15.568], [0.408, 8.97, 14.781], [0.002, 7.242, 16.562], [4.664, 9.295, 12.806], [5.308, 9.005, 18.621], [2.086, 5.919, 19.02], [1.859, 10.044, 22.745], [7.792, 8.743, 17.669], [8.513, 9.882, 11.108], [1.244, 0.19, 16.6], [3.591, 2.163, 21.129], [0.484, 2.676, 17.568], [1.316, 8.867, 16.544], [9.367, 7.749, 17.928], [5.204, 1.116, 21.324], [2.566, 8.697, 18.138], [5.396, 0.833, 19.483], [8.684, 6.472, 19.135], [4.424, 9.34, 14.661], [6.827, 5.037, 18.454], [7.263, 2.078, 15.16], [2.095, 0.872, 19.166], [8.576, 7.484, 13.573], [7.265, 5.69, 11.915], [3.344, 0.374, 14.491], [3.666, 5.029, 18.553], [8.819, 1.534, 19.345], [2.161, 1.887, 17.291], [3.609, 10.055, 18.775], [9.328, 9.2, 13.886], [4.223, 5.687, 13.687], [8.39, 4.041, 18.158], [5.33, 4.821, 22.684], [6.613, 6.022, 16.894]]}, "structure_after_r2SCAN": {"cell_angstrom": [10.5, 10.5, 32.0], "elements": "O O O O O Si O Si O O O O Si O Si O Si O Si O O O O Si O Si Si Si O Si O O O Si O Si Si O Si Si O O Si O O Si O Si O O O O O O O Si Si O O O O Si O O O O O O Si O O Si O Hf O O O O Hf Hf O O Hf O O Hf O O Hf O Hf O O O O O Hf O Hf O O O O O O O Hf O O O Hf Hf Hf O O Hf O Hf Hf O O O Hf Hf Hf O O O O O O Hf Hf Hf O O Hf O O O O O O Hf O O O O O O Nb Nb O O O O O O O O Nb O O O Nb Nb Nb O O O Nb Nb O O O O O Nb O Nb Nb Nb O O O O", "tags": "000101110101011001100000000101101110000000101101110011000101111110111101122221211211221121212222121122221221211221121212221111222112111211111212111111111111111111111111111111111111111111", "positions_angstrom": [[1.98, 3.914, 8.144], [7.871, 2.614, 8.262], [5.545, 5.747, 6.766], [7.146, 9.712, 9.892], [4.013, 0.08, 6.186], [2.066, 2.346, 11.508], [3.942, 5.426, 10.887], [0.703, 4.873, 11.726], [9.98, 6.447, 5.384], [9.882, 5.604, 12.229], [4.756, 4.007, 8.534], [4.97, 2.508, 14.046], [0.583, 4.335, 8.874], [5.21, 8.064, 10.568], [4.064, 8.669, 11.509], [0.914, 9.46, 9.124], [7.845, 2.907, 6.647], [0.74, 3.255, 11.765], [2.098, 10.437, 9.718], [8.814, 4.104, 6.126], [8.344, 1.584, 5.812], [6.611, 7.559, 8.443], [1.002, 4.284, 5.73], [5.262, 9.753, 6.802], [1.362, 9.98, 6.61], [8.335, 0.04, 6.334], [10.143, 5.045, 6.225], [7.427, 0.516, 15.655], [5.351, 8.254, 6.179], [7.197, 4.209, 11.525], [7.773, 10.0, 12.717], [2.798, 0.661, 8.438], [7.428, 0.888, 17.239], [6.494, 3.012, 14.181], [2.637, 2.064, 12.984], [9.176, 7.733, 6.023], [5.084, 4.227, 6.964], [10.095, 8.07, 7.32], [2.203, 3.553, 6.556], [0.196, 9.522, 7.675], [6.27, 3.27, 6.396], [4.989, 9.603, 8.389], [3.488, 1.932, 14.329], [9.394, 0.018, 7.589], [8.857, 1.178, 10.423], [4.406, 4.045, 10.134], [2.123, 1.965, 6.251], [3.426, 5.894, 12.362], [6.092, 10.132, 15.419], [5.819, 3.757, 10.84], [6.756, 10.362, 6.673], [8.835, 9.25, 5.405], [3.273, 7.501, 12.281], [3.094, 9.552, 10.604], [10.26, 2.956, 9.046], [2.582, 0.539, 6.838], [6.294, 7.138, 6.896], [8.777, 7.877, 11.034], [7.734, 7.048, 6.215], [8.758, 10.192, 15.3], [8.386, 3.813, 10.525], [8.693, 6.706, 12.14], [7.288, 3.268, 12.822], [1.947, 5.332, 12.64], [1.529, 1.048, 10.728], [10.331, 5.324, 7.827], [3.261, 2.978, 10.588], [0.913, 5.23, 10.163], [8.803, 2.555, 9.589], [2.777, 2.593, 15.646], [3.7, 4.014, 6.148], [6.002, 8.746, 9.342], [7.286, 2.17, 21.448], [2.089, 7.313, 25.21], [5.586, 0.63, 26.738], [0.338, 0.944, 24.912], [5.585, 3.438, 26.676], [2.036, 2.333, 22.995], [9.089, 2.063, 25.206], [9.924, 3.094, 19.204], [7.432, 10.221, 20.994], [2.086, 0.631, 26.733], [3.789, 3.691, 22.573], [9.124, 7.521, 23.026], [5.59, 8.691, 26.684], [5.589, 7.314, 25.215], [5.704, 4.061, 18.439], [4.089, 5.73, 16.753], [3.839, 9.979, 26.31], [2.089, 7.559, 23.018], [0.34, 9.981, 26.308], [0.331, 7.336, 21.053], [3.838, 0.945, 24.918], [9.089, 5.878, 26.736], [5.584, 5.877, 26.738], [7.342, 8.722, 24.733], [2.075, 0.948, 21.263], [0.338, 6.197, 24.916], [9.147, 0.919, 21.526], [5.586, 7.613, 23.068], [2.087, 5.877, 26.731], [3.838, 6.198, 24.916], [2.085, 3.438, 26.671], [7.338, 6.198, 24.923], [3.846, 7.509, 21.172], [3.832, 3.467, 24.721], [0.336, 4.727, 26.3], [4.01, 10.179, 20.892], [0.338, 8.718, 24.73], [7.28, 4.968, 20.895], [0.286, 3.647, 22.538], [3.834, 4.727, 26.302], [5.587, 2.063, 25.209], [9.079, 9.998, 22.958], [3.171, 3.501, 18.345], [7.34, 9.98, 26.314], [5.525, 2.374, 23.1], [2.087, 2.062, 25.202], [7.369, 8.881, 22.628], [2.091, 8.689, 26.679], [9.087, 3.439, 26.674], [0.333, 3.468, 24.717], [2.2, 6.339, 21.152], [5.602, 6.302, 21.36], [0.362, 8.818, 22.588], [9.206, 2.289, 23.06], [7.336, 3.472, 24.723], [7.338, 0.948, 24.924], [9.09, 8.69, 26.688], [9.057, 4.836, 22.85], [5.629, 10.168, 22.804], [7.336, 4.728, 26.307], [7.289, 3.764, 22.642], [3.858, 8.915, 22.611], [5.474, 6.372, 19.285], [9.093, 0.632, 26.735], [9.02, 6.21, 21.306], [7.332, 7.48, 21.211], [3.934, 4.946, 20.894], [1.968, 4.84, 22.51], [0.378, 2.222, 21.012], [3.847, 8.721, 24.728], [10.282, 9.735, 12.311], [9.089, 7.317, 25.216], [0.307, 10.228, 21.125], [6.46, 4.415, 14.99], [0.991, 8.755, 18.629], [5.73, 7.571, 14.724], [10.315, 4.602, 20.647], [4.152, 0.935, 17.385], [7.343, 10.597, 18.901], [5.342, 5.898, 15.299], [3.23, 8.397, 15.507], [0.736, 8.97, 14.831], [-0.089, 7.562, 16.684], [4.766, 9.487, 12.728], [5.921, 9.362, 18.669], [2.385, 6.075, 19.149], [2.174, 10.056, 22.749], [8.637, 9.236, 18.45], [8.577, 9.888, 11.158], [1.57, 0.154, 16.73], [3.911, 2.155, 21.274], [0.684, 2.618, 17.833], [1.668, 8.894, 16.644], [9.892, 7.876, 18.385], [5.605, 1.12, 21.496], [3.303, 8.864, 17.986], [5.774, 1.188, 19.582], [8.838, 6.464, 19.208], [4.622, 9.299, 14.6], [7.1, 5.247, 18.438], [7.393, 1.93, 14.933], [2.456, 0.914, 19.244], [8.842, 7.482, 13.599], [7.343, 5.785, 11.944], [3.579, 0.358, 14.661], [3.982, 5.225, 18.587], [8.864, 1.39, 19.51], [2.458, 2.015, 17.464], [4.171, 10.222, 18.784], [9.654, 9.162, 13.934], [4.31, 5.505, 13.688], [8.51, 4.006, 18.238], [5.556, 4.868, 22.847], [6.811, 6.098, 16.865]]}, "run_times": ["melt and quench of 2 cells with the learned potential PET-MAD, 64 runs (186 atoms): 3,165 to 6,610 s each on 4 vCPUs (AMD EPYC, Intel Xeon).", "r²SCAN relaxation, 128 runs (186 atoms): 113 to 1,153 s each on 16 vCPUs (AMD EPYC, Intel Xeon).", "HSE06 single point, 4 runs (186 atoms): 591 to 1,228 s each on 16 vCPUs (AMD EPYC, Intel Xeon)."]}